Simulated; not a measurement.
{"material": "Pd(001) on PdCoO₂(01−11) (delafossite structure)", "family": "metal films on metallic oxides", "design": {"metal": "Pd(001)", "substrate": "PdCoO2(01-11)"}, "interface": "Pd(001) on PdCoO₂(01−11) (delafossite structure)", "metal_structure": "fcc", "model": "A clean film on a clean face, at 0 K. It is strained to a common cell with at least six of its atoms to a layer, and never to a smaller one or a multiple of that, even where the two lattices match, so it usually meets the face at many different sites. The work of adhesion is the work to part them, or twice the metal's surface energy if that is less. The contact angle follows from it by the Young–Dupré equation.", "method": "r²SCAN+rVV10 with PAW at 450 eV, in the DFT code. The learned potential PET-MAD searched for the face's reconstruction and the film's placing, and DFT relaxed the lowest that it found, with the ceramic's lower half held and the film's outer layers rigid. There is no dipole correction. Each material's crystal and surface energy, and an insulator's band edges, were calculated once beforehand, and aren't among this design's timed runs.", "check_against_measurements": {"summary": "No measurement of wetting was found for these crystals, so the values are unchecked. On insulating oxides and halides, the same method's changes were 0.73 J/m² off, against 0.84 for predicting none.", "properties": {}}, "warnings": ["To fit the cell, the film is strained by over 7% in one direction, far more than a thick film would hold. The work to part is that strained film's, while the metal's surface energy, which sets the contact angle and caps the work of adhesion, is the unstrained one."], "caution": "Some of these results are doubtful; see the notes after them.", "work_of_adhesion_J_per_m2": 2.13, "work_to_part_J_per_m2": 2.13, "work_to_part_before_sides_relax_J_per_m2": 2.72, "work_to_part_by_PET_MAD_J_per_m2": 1.56, "given_back_as_sides_relax_J_per_m2": {"film": 0.37, "ceramic": 0.21}, "contact_angle_degrees": 89, "metal_surface_energy_J_per_m2": 2.1, "ceramic_surface_energy_mean_of_both_faces_J_per_m2": 2.19, "first_layer_above_highest_ceramic_atom_angstrom": 1.43, "first_layer_to_nearest_ceramic_atom": {"Pd–Co": {"least_angstrom": 2.51, "mean_angstrom": 3.21, "film_atoms": 14, "film_atoms_near_the_least": 4, "near_means_within_angstrom": 0.35}, "Pd–O": {"least_angstrom": 2.0, "mean_angstrom": 2.53, "film_atoms": 14, "film_atoms_near_the_least": 6, "near_means_within_angstrom": 0.35}, "Pd–Pd": {"least_angstrom": 2.47, "mean_angstrom": 3.01, "film_atoms": 14, "film_atoms_near_the_least": 4, "near_means_within_angstrom": 0.35}}, "in_the_top_angstrom_of_a_cell_of_the_bare_face": "3 O, 1 Pd and 1 Co", "area_angstrom2": 100.7, "film_principal_strains": [0.0432, -0.0898], "angle_as_laid_between_film_shortest_in_plane_bond_and_face_shortest_repeat_degrees": 28.9, "k_mesh": [5, 2, 1], "crystals": ["PdCoO₂ is indexed in R-3m, with a = 2.814 Å, c = 17.721 Å, as DFT relaxed it. It started from the Materials Project's entry mp-18919, which PET-MAD relaxed first."], "structure_relaxed_by_PET_MAD": {"cell_angstrom": [[0.441, -5.61, 0.0], [17.722, 2.805, 0.0], [0.0, 0.0, 27.618]], "elements": ["Co", "Co", "O", "O", "Pd", "Pd", "O", "O", "Co", "Co", "O", "O", "Pd", "Pd", "O", "O", "Co", "Co", "O", "O", "Pd", "Pd", "O", "O", "Co", "Co", "O", "O", "Pd", "Pd", "O", "O", "Co", "Co", "O", "O", "Pd", "Pd", "O", "O", "Co", "Co", "O", "O", "Pd", "Pd", "O", "O", "Co", "Co", "O", "O", "Pd", "Pd", "O", "O", "Co", "Co", "O", "O", "Pd", "Pd", "O", "O", "Co", "Co", "O", "O", "Pd", "Pd", "O", "O", "Co", "Co", "O", "O", "Pd", "Pd", "O", "O", "Co", "Co", "O", "O", "Pd", "Pd", "O", "O", "Pd", "Pd", "Pd", "Pd", "Pd", "Pd", "Pd", "Pd", "Pd", "Pd", "Pd", "Pd", "Pd", "Pd", "Pd", "Pd", "Pd", "Pd", "Pd", "Pd", "Pd", "Pd", "Pd", "Pd", "Pd", "Pd", "Pd", "Pd", "Pd", "Pd", "Pd", "Pd", "Pd", "Pd", "Pd", "Pd", "Pd", "Pd", "Pd", "Pd", "Pd", "Pd", "Pd", "Pd", "Pd", "Pd", "Pd", "Pd", "Pd", "Pd", "Pd", "Pd", "Pd", "Pd", "Pd", "Pd"], "positions_angstrom": [[10.095, -3.438, 6.408], [9.874, -0.633, 6.408], [14.155, 1.113, 6.125], [14.376, -1.692, 6.125], [12.182, 0.959, 6.102], [12.403, -1.846, 6.102], [10.279, 0.81, 5.5], [10.499, -1.995, 5.5], [15.427, -3.02, 6.813], [15.206, -0.215, 6.813], [2.64, -4.026, 6.949], [2.419, -1.221, 6.949], [0.71, -4.178, 7.269], [0.489, -1.373, 7.269], [16.212, 1.275, 7.46], [16.433, -1.53, 7.46], [3.272, 0.257, 7.627], [3.492, -2.548, 7.627], [8.735, -3.546, 7.639], [8.515, -0.741, 7.639], [6.742, -3.703, 8.017], [6.521, -0.898, 8.017], [4.74, -3.861, 8.253], [4.52, -1.056, 8.253], [9.407, 0.741, 8.374], [9.628, -2.064, 8.374], [14.743, -3.074, 8.519], [14.523, -0.269, 8.519], [12.751, -3.23, 8.736], [12.531, -0.425, 8.736], [10.791, -3.384, 9.066], [10.571, -0.579, 9.066], [15.473, 1.217, 9.197], [15.693, -1.588, 9.197], [2.63, 0.207, 9.355], [2.851, -2.598, 9.355], [0.662, 0.052, 9.616], [0.883, -2.753, 9.616], [16.857, -2.908, 9.886], [16.636, -0.103, 9.886], [4.02, -3.917, 10.017], [3.799, -1.112, 10.017], [8.685, 0.683, 10.148], [8.906, -2.122, 10.148], [6.71, 0.527, 10.462], [6.93, -2.277, 10.467], [4.737, 0.371, 10.731], [4.957, -2.431, 10.739], [10.059, -3.431, 10.837], [9.841, -0.627, 10.834], [14.706, 1.146, 10.92], [14.93, -1.659, 10.919], [12.738, 1.004, 11.197], [12.959, -1.8, 11.193], [10.774, 0.864, 11.524], [10.999, -1.944, 11.52], [16.092, -2.981, 11.587], [15.873, -0.178, 11.584], [3.327, -3.979, 11.786], [3.103, -1.18, 11.789], [1.338, -4.152, 11.924], [1.116, -1.359, 11.929], [16.827, 1.302, 12.216], [17.056, -1.498, 12.205], [4.067, 0.309, 12.549], [4.296, -2.491, 12.562], [9.332, -3.454, 12.608], [9.119, -0.655, 12.596], [7.364, -3.653, 12.9], [7.153, -0.843, 12.904], [5.452, -3.815, 13.152], [5.234, -0.992, 13.187], [10.047, 0.84, 13.294], [10.271, -1.961, 13.298], [15.344, -3.041, 13.337], [15.138, -0.253, 13.332], [13.369, -3.177, 13.609], [13.173, -0.366, 13.619], [11.395, -3.29, 13.95], [11.207, -0.467, 13.916], [16.111, 1.24, 13.942], [16.346, -1.556, 13.952], [3.226, 0.244, 14.193], [3.498, -2.612, 14.238], [1.299, 0.002, 14.158], [1.56, -2.81, 14.193], [17.505, -2.892, 14.457], [17.307, -0.079, 14.493], [8.727, -4.556, 15.472], [6.55, -2.936, 15.656], [6.402, -5.868, 15.586], [10.866, -3.11, 15.971], [8.731, -1.575, 15.408], [13.18, -1.889, 15.995], [11.459, -5.784, 15.949], [16.679, -3.158, 16.282], [15.485, -0.783, 16.181], [14.113, -4.44, 15.939], [19.355, -1.878, 16.462], [17.992, 0.453, 16.409], [21.856, -1.089, 15.84], [21.532, -3.977, 15.774], [7.744, -6.236, 17.913], [6.149, -4.175, 18.005], [4.936, -1.845, 17.909], [10.065, -5.001, 18.055], [8.556, -2.893, 17.894], [12.474, -3.82, 18.064], [11.001, -1.636, 18.17], [16.373, -4.805, 18.249], [14.879, -2.63, 18.118], [13.464, -0.39, 18.148], [18.936, -3.62, 18.304], [17.41, -1.408, 18.233], [21.462, -2.524, 18.077], [20.178, -0.057, 18.075], [8.09, -4.519, 20.172], [6.635, -2.315, 20.172], [5.621, -5.721, 20.172], [10.558, -3.317, 20.172], [9.103, -1.113, 20.172], [13.027, -2.115, 20.172], [12.013, -5.521, 20.172], [16.951, -3.117, 20.172], [15.496, -0.913, 20.172], [14.482, -4.319, 20.172], [19.42, -1.914, 20.172], [17.965, 0.29, 20.172], [21.888, -0.712, 20.172], [20.875, -4.118, 20.172], [7.583, -6.222, 22.118], [6.128, -4.018, 22.118], [4.673, -1.814, 22.118], [10.052, -5.02, 22.118], [8.596, -2.816, 22.118], [12.52, -3.818, 22.118], [11.065, -1.614, 22.118], [16.444, -4.82, 22.118], [14.989, -2.616, 22.118], [13.534, -0.412, 22.118], [18.913, -3.617, 22.118], [17.458, -1.414, 22.118], [21.382, -2.415, 22.118], [19.926, -0.211, 22.118]]}, "structure_relaxed_by_DFT": {"cell_angstrom": [[0.441, -5.61, 0.0], [17.722, 2.805, 0.0], [0.0, 0.0, 27.618]], "elements": ["Co", "Co", "O", "O", "Pd", "Pd", "O", "O", "Co", "Co", "O", "O", "Pd", "Pd", "O", "O", "Co", "Co", "O", "O", "Pd", "Pd", "O", "O", "Co", "Co", "O", "O", "Pd", "Pd", "O", "O", "Co", "Co", "O", "O", "Pd", "Pd", "O", "O", "Co", "Co", "O", "O", "Pd", "Pd", "O", "O", "Co", "Co", "O", "O", "Pd", "Pd", "O", "O", "Co", "Co", "O", "O", "Pd", "Pd", "O", "O", "Co", "Co", "O", "O", "Pd", "Pd", "O", "O", "Co", "Co", "O", "O", "Pd", "Pd", "O", "O", "Co", "Co", "O", "O", "Pd", "Pd", "O", "O", "Pd", "Pd", "Pd", "Pd", "Pd", "Pd", "Pd", "Pd", "Pd", "Pd", "Pd", "Pd", "Pd", "Pd", "Pd", "Pd", "Pd", "Pd", "Pd", "Pd", "Pd", "Pd", "Pd", "Pd", "Pd", "Pd", "Pd", "Pd", "Pd", "Pd", "Pd", "Pd", "Pd", "Pd", "Pd", "Pd", "Pd", "Pd", "Pd", "Pd", "Pd", "Pd", "Pd", "Pd", "Pd", "Pd", "Pd", "Pd", "Pd", "Pd", "Pd", "Pd", "Pd", "Pd", "Pd", "Pd"], "positions_angstrom": [[10.095, -3.438, 6.408], [9.874, -0.633, 6.408], [14.155, 1.113, 6.125], [14.376, -1.692, 6.125], [12.182, 0.959, 6.102], [12.403, -1.846, 6.102], [10.279, 0.81, 5.5], [10.499, -1.995, 5.5], [15.427, -3.02, 6.813], [15.206, -0.215, 6.813], [2.64, -4.026, 6.949], [2.419, -1.221, 6.949], [0.71, -4.178, 7.269], [0.489, -1.373, 7.269], [16.212, 1.275, 7.46], [16.433, -1.53, 7.46], [3.272, 0.257, 7.627], [3.492, -2.548, 7.627], [8.735, -3.546, 7.639], [8.515, -0.741, 7.639], [6.742, -3.703, 8.017], [6.521, -0.898, 8.017], [4.74, -3.861, 8.253], [4.52, -1.056, 8.253], [9.407, 0.741, 8.374], [9.628, -2.064, 8.374], [14.743, -3.074, 8.519], [14.523, -0.269, 8.519], [12.751, -3.23, 8.736], [12.531, -0.425, 8.736], [10.791, -3.384, 9.066], [10.571, -0.579, 9.066], [15.473, 1.217, 9.197], [15.693, -1.588, 9.197], [2.63, 0.207, 9.355], [2.851, -2.598, 9.355], [0.662, 0.052, 9.616], [0.883, -2.753, 9.616], [16.857, -2.908, 9.886], [16.636, -0.103, 9.886], [4.02, -3.917, 10.017], [3.799, -1.112, 10.017], [8.685, 0.683, 10.148], [8.906, -2.122, 10.148], [6.716, 0.529, 10.439], [6.936, -2.276, 10.442], [4.748, 0.374, 10.72], [4.968, -2.43, 10.724], [10.061, -3.43, 10.83], [9.842, -0.626, 10.828], [14.697, 1.146, 10.914], [14.919, -1.658, 10.911], [12.73, 1.006, 11.187], [12.951, -1.799, 11.182], [10.774, 0.866, 11.515], [10.999, -1.944, 11.508], [16.086, -2.98, 11.573], [15.866, -0.177, 11.572], [3.322, -3.973, 11.78], [3.1, -1.173, 11.784], [1.331, -4.145, 11.909], [1.109, -1.352, 11.916], [16.828, 1.305, 12.19], [17.058, -1.498, 12.176], [4.07, 0.316, 12.533], [4.3, -2.482, 12.542], [9.326, -3.453, 12.579], [9.112, -0.655, 12.572], [7.358, -3.642, 12.849], [7.147, -0.832, 12.857], [5.446, -3.808, 13.175], [5.232, -0.983, 13.2], [10.025, 0.84, 13.279], [10.256, -1.96, 13.281], [15.337, -3.037, 13.296], [15.128, -0.246, 13.298], [13.358, -3.173, 13.563], [13.16, -0.36, 13.571], [11.389, -3.291, 13.931], [11.203, -0.468, 13.891], [16.092, 1.246, 13.918], [16.333, -1.549, 13.922], [3.22, 0.259, 14.175], [3.503, -2.585, 14.224], [1.288, 0.022, 14.113], [1.564, -2.792, 14.151], [17.496, -2.887, 14.43], [17.31, -0.075, 14.442], [8.744, -4.585, 15.359], [6.567, -3.001, 15.568], [6.428, -5.93, 15.54], [10.84, -3.108, 15.926], [8.723, -1.583, 15.38], [13.149, -1.885, 15.93], [11.44, -5.769, 15.895], [16.682, -3.156, 16.241], [15.456, -0.799, 16.151], [14.133, -4.425, 15.874], [19.354, -1.882, 16.41], [17.944, 0.421, 16.35], [21.821, -1.05, 15.795], [21.556, -3.954, 15.722], [7.723, -6.271, 17.867], [6.194, -4.159, 17.941], [4.927, -1.883, 17.836], [10.036, -5.027, 17.995], [8.579, -2.899, 17.831], [12.454, -3.836, 17.985], [11.008, -1.641, 18.105], [16.369, -4.805, 18.184], [14.857, -2.633, 18.054], [13.453, -0.385, 18.072], [18.963, -3.637, 18.222], [17.398, -1.43, 18.164], [21.511, -2.529, 17.988], [20.168, -0.093, 18.025], [8.097, -4.531, 20.074], [6.642, -2.327, 20.074], [5.629, -5.733, 20.074], [10.566, -3.329, 20.074], [9.111, -1.125, 20.074], [13.035, -2.127, 20.074], [12.021, -5.533, 20.074], [16.959, -3.128, 20.074], [15.504, -0.924, 20.074], [14.49, -4.331, 20.074], [19.427, -1.926, 20.074], [17.972, 0.278, 20.074], [21.896, -0.724, 20.074], [20.882, -4.13, 20.074], [7.59, -6.234, 22.019], [6.136, -4.03, 22.019], [4.681, -1.826, 22.019], [10.059, -5.032, 22.019], [8.604, -2.828, 22.019], [12.528, -3.83, 22.019], [11.073, -1.626, 22.019], [16.452, -4.832, 22.019], [14.997, -2.628, 22.019], [13.542, -0.424, 22.019], [18.92, -3.629, 22.019], [17.466, -1.425, 22.019], [21.389, -2.427, 22.019], [19.934, -0.223, 22.019]]}, "notes_on_the_results": {"known_limit": "The work to part is the strained film's, while the metal's surface energy is the unstrained one. The contact angle, the cap on the work of adhesion and any interface energy therefore mix the two, and may be biased where the strain changes the film's area by over 5%, as it does in this cell. The size of that bias wasn't calculated. There is no Hubbard U, and no spin unless the metal is a magnet, so the oxide's metal ions at the cut face may be poorly described. "}, "run_times": ["search of a film's placings with PET-MAD (144 atoms): 118 s on 16 vCPUs (AMD EPYC).", "r²SCAN+rVV10 relaxation of a slab, 5 runs (56 to 144 atoms): 89 to 1,352 s each on 16 vCPUs (AMD EPYC, Intel Xeon)."]}